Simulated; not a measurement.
{"formula": "Cu6GaSi", "space_group": "P-6m2", "property": "relaxed structure and formation energy", "method": {"name": "r²SCAN", "program": "dft", "known_error": "On alloys and other crystals with few anions or none in our tests, it missed measured formation enthalpies by 0.05 eV per atom and volumes by 1.5% on average. Its competing phases and elements may have used one too. Put on one zero, their energies agreed within 0.13 meV per atom in nine of ten, but about one magnetic run in fifty ended in another state."}, "notes": ["A learned potential took the relaxation's first steps, and DFT finished it. No distortion of lower symmetry was looked for, except any that an order of spins or orbitals brings, so the crystal may be unstable against one.", "The hull is built from a list of measured and predicted phases of these elements, in the same method. Most of those were relaxed by a learned potential and then loosely by DFT, which in a few left the potential's cell as it was.", "In our tests the cohesive energies of 22 transition metals missed by 0.4 eV per atom on average, and a compound carries its elements' errors in proportion.", "The states at the Fermi level are averaged over about 0.1 eV.", "A label such as Cu1 counts that element's sites, in the structure's order.", "The formation energy is relative to fcc Cu, α-Ga and diamond Si.", "Our list of phases has no other structure of this formula, so none was compared."], "values": {"formation_energy_eV_per_atom": -0.077, "energy_above_hull_meV_per_atom": 18, "cohesive_energy_eV_per_atom": 3.94, "band_gap_eV": 0.0, "states_at_fermi_level_per_eV_per_atom": 0.3, "unenhanced_sommerfeld_coefficient_mJ_per_K2_per_mol_of_atoms": 0.71, "density_g_per_cm3": 8.37, "volume_Å3_per_atom": 11.89, "magnetic_order": "none", "dimensions_of_bonding": 3, "is_polar": false, "nearest_neighbours_Å": {"Cu–Si": 2.54, "Cu–Cu": 2.55, "Cu–Ga": 2.55}, "neighbours": {"Cu1": "2 Si at 2.54 Å, 8 Cu (6 at 2.55 and 2 at 2.60 Å) and 2 Ga at 2.58 Å [anticuboctahedron]", "Cu2": "8 Cu (6 at 2.55 and 2 at 2.60 Å), 2 Ga at 2.55 Å and 2 Si at 2.58 Å [anticuboctahedron]", "Ga": "12 Cu (6 at 2.55 and 6 at 2.58 Å) [anticuboctahedron]", "Si": "12 Cu (6 at 2.54 and 6 at 2.58 Å) [anticuboctahedron]"}, "shortest_distances_of_other_pairs_Å": {"Ga–Si": 3.62}, "lowest_mixture_of_other_formulas": [{"formula": "Cu4Si", "space_group": "P2_13", "share_of_atoms": 0.586, "formation_energy_eV_per_atom": -0.081, "structure_is_from": "our own calculations"}, {"formula": "Cu9Ga4", "space_group": "P-43m", "share_of_atoms": 0.406, "formation_energy_eV_per_atom": -0.118, "structure_is_from": "the Materials Project"}, {"formula": "Si", "share_of_atoms": 0.008}], "energy_above_that_mixture_meV_per_atom": 18}, "structure": {"cell": {"a": 5.156, "c": 4.13}, "sites": [["Cu", "3j", 0.4984, 0.5016, 0], ["Cu", "3k", 0.8318, 0.1682, 0.5], ["Ga", "1a", 0, 0, 0], ["Si", "1d", "1/3", "2/3", 0.5]], "relaxed_in": "r²SCAN", "before_relaxation": {"source": "a calculated one from the Alexandria database", "space_group": "P-6m2", "cell": {"a": 5.25, "c": 4.146}, "sites": [["Cu", "3j", 0.4979, 0.5021, 0], ["Cu", "3k", 0.8317, 0.1683, 0.5], ["Ga", "1a", 0, 0, 0], ["Si", "1d", "1/3", "2/3", 0.5]]}}, "notes_on_the_results": {"notes": ["The relaxed crystal is itself among the listed phases, one from Alexandria.", "No lower state came from starting with parallel spins."]}, "run_times": {"relaxation_and_ground_state": ["The learned potential PET-MAD, first guess at the structure, which DFT may not use (8 atoms): 11 s on 4 vCPUs (AMD EPYC).", "r²SCAN single point, 5 runs (8 atoms): from 10 s (441 k-points, light settings) to 19 s (1,200 k-points) on 4 vCPUs (AMD EPYC), summing to 71 s.", "r²SCAN relaxation (8 atoms, 576 k-points, 4 steps): 19 s on 4 vCPUs (AMD EPYC).", "r²SCAN relaxation (8 atoms, 1,200 k-points, 5 steps): 14 s on 16 vCPUs (AMD EPYC).", "r²SCAN single point with band energies (8 atoms, 640 k-points, bands at 209 k-points): 31 s on 4 vCPUs (AMD EPYC).", "Together these used 13 vCPU-minutes."]}}